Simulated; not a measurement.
{"formula": "WOCl4", "space_group": "I4", "property": "the electronic and static permittivities, Born charges and optical vibrations at Γ", "method": {"name": "the dielectric response, starting from the crystal as relaxed in PBE", "program": "our DFT code", "run_in": "PBE", "as_run": ["Our DFT code calculated the response to a field and the vibrations at Γ by perturbation theory in PBE, for the relaxed crystal."], "by_quantity": ["birefringence: PBE, of the electrons alone, at long wavelengths; in size", "refractive index: PBE, of the electrons alone, at long wavelengths"], "in_general": "Perturbation theory gives the electronic permittivity and, except in most magnets, the Born charges. Where it can't take the ground state's functional, another stands in. Harmonic vibrations give the ions' part. Against measurements, r²SCAN's electronic permittivity was typically 5% off (HSE06's 2%), at worst 31% high or 66% low, and the top frequency 3%. Across 120 crystals, r²SCAN's static permittivity was typically 4% off below 20, and 21% above. Our DFT code gives the electrons' response and force constants. A repeat uses VASP. Our own scripts take slopes where runs give only forces or Berry phases, impose symmetry and sum rules, find the modes, and apply Gonze and Lee's formulas."}, "notes": ["Our DFT code calculated the response to a field and the vibrations at Γ by perturbation theory in PBE, for the relaxed crystal."], "caution": "Some of these results are doubtful; see the notes after them.", "values": {"electronic_permittivity": 2.96, "static_permittivity": 3.8, "refractive_index": 1.719, "birefringence": 0.046, "lowest_optical_vibration_at_Γ_in_cm⁻¹": 21, "highest_vibration_at_Γ_without_the_longitudinal_shift_in_cm⁻¹": 814, "highest_vibration_at_Γ_with_the_longitudinal_shift_in_cm⁻¹": 890}, "structure": {"cell": {"a": 9.646, "c": 3.993}, "sites": [["W", "2a", 0, 0, 0], ["O", "2a", 0, 0, 0.4351], ["Cl", "8c", 0.0524, 0.7692, 0.9213]], "relaxed_in": "PBE", "starting_structure": "a measured one from the Crystallography Open Database"}, "notes_on_the_results": {"notes": ["Electronic permittivity ε∞, with the ions held: 2.90 in the plane of a and b and 3.06 along c, with a mean of 2.96. Well below the gap and above the vibrations, the mean gives a refractive index of 1.719, and the birefringence is 0.046, with the higher index for a field along c.", "Born charges in e, as means over directions: W +4.81 (principal values +4.33, +4.33 and +5.77), O −1.82 (principal values −4.62, −0.42 and −0.42), Cl −0.75 (principal values −1.63, −0.35 and −0.27). For a shift and a field along c they are +5.77, −4.62 and −0.29.", "Static permittivity, with the ions free and the cell held: 3.68 in the plane of a and b and 3.99 along c, with a mean of 3.78. Of the 0.83 that the ions add to the mean, 0.28 comes from the vibration at 356 cm⁻¹ (kinetic energy 78% Cl and 18% W), 0.20 from that at 814 cm⁻¹ (94% O) and 0.14 from that at 133 cm⁻¹ (84% Cl and 13% W). The polar vibrations' mean frequency, weighted by what each adds and taken over inverse squares, is 231 cm⁻¹. That leaves out those under 133 cm⁻¹, which together add only 0.01.", "Optical vibrations at Γ, without the longitudinal shift, in cm⁻¹: 21*, 95, 115* (×2), 133* (×2), 164*, 202, 316, 331* (×2), 356* (×2), 380*, 814*. Those marked * are infrared-active. The lowest one's kinetic energy is 100% Cl, and the highest one's 94% O. With the field that a long polar wave brings, the highest frequency in any direction is 890 cm⁻¹."], "on_the_method": {"caveats": ["Its layers, chains or molecules are all but unbound in this functional, so its volume probably depends on where the relaxation stopped."]}}, "run_times": {"this_calculation": ["Our DFT code, PBE DFPT Γ-point phonons, permittivity and Born charges with their ground state (6 atoms, 81 k-points, 160-point k-mesh for the field's response in a reduced basis): 2.5 min on 4 vCPUs (Intel Xeon)."]}}